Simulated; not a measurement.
{"formula": "MgCdTe2", "space_group": "Pmn2_1", "property": "point defect", "of": {"defect": "Li on Mg's site"}, "method": {"name": "HSE06 supercell at one k-point, with the atoms held where r²SCAN+rVV10 left them after a search in PBEsol, and corrected for its size", "program": "VASP 6.6.1, with our DFT code for the band gap and the permittivities, and pydefect 0.10.1 for the correction", "known_error": "Only two deep acceptors' levels were checked, which were 0.06 and 0.13 eV deeper than measured; it binds localised holes less deeply than our study in r²SCAN, by up to 2 eV in the widest gaps."}, "notes": ["Charges from +1 to −1 were calculated, in a supercell of 48 atoms whose images lie 10.9 Å apart. There, at one mean-value k-point, away from Γ, VASP relaxed nine defect structures with PBEsol, and then, with r²SCAN+rVV10, the best at each charge that the defect held. A relaxation stops, often at its first step in the second functional, once it is predicted to gain under 4 meV more in the first or 8 meV in the second, and that gain is counted. One that runs out of steps may have up to 50 meV left. The size correction (after Kumagai and Oba) uses a static permittivity of 8.4 to 8.8 by axis.", "This Li has no valence electron left to give once the defect's charge is −1, so at +1 the further holes are on the host's atoms. Only the nearest neighbours are listed, so longer bonds may be left out.", "The remaining notes are on the crystal's structure and ground state.", "The gap in r²SCAN+rVV10 is typically 20 to 30% too narrow, by our tests.", "With spin–orbit coupling a gap in r²SCAN+rVV10 is usually too narrow, so it needn't be nearer the real one than the gap without."], "caution": "Some of these results are doubtful; see the notes after them.", "values": {"host_band_gap_eV": 2.35, "stable_charges": null, "transition_levels": [{"charges": "+1/-1", "above_valence_band_eV": null, "below_conduction_band_eV": null}]}, "structure": {"cell": {"a": 4.587, "b": 7.908, "c": 7.498}, "sites": [["Mg", "2a", 0, 0.0815, 0], ["Cd", "2a", 0, 0.4142, 0.4996], ["Te", "2a", 0, 0.0777, 0.372], ["Te", "2a", 0, 0.4134, 0.8768]], "relaxed_in": "r²SCAN+rVV10", "starting_structure": "a calculated one from the Alexandria database"}, "ground_state": {"method": "r²SCAN+rVV10", "program": "our DFT code", "energy_above_hull_meV_per_atom": 3, "magnetic_order": "none"}, "notes_on_the_results": {"notes": ["VASP then ran HSE06 on four of the defect's structures and on the perfect cell, with the atoms held. Those are the states that were stable in r²SCAN or might become so, and the hybrid hasn't tested any other charge. The valence-band top is the perfect cell's highest level, moved by r²SCAN's step from its k-point to the true top, and the gap of 2.4 eV is HSE06's by our DFT code. These values leave out spin–orbit coupling, which narrows the ground state's gap by 0.22 eV.", "As the Fermi level rises through the gap, the defect's charge seems to go from +1 to −1. (+1/−1) isn't settled: at a charge of 0, the study in r²SCAN, with self-interaction taken out, traps its hole, and the hybrid binds it less than that study does, and by under 0.6 eV if at all, on a structure from that study. Whatever that state's energy, the charges +1 and −1 cross 0.22 eV above the valence-band top and 2.13 eV below the conduction-band bottom, so the acceptor level is at least that deep. The charge of +1 may not be stable at all, since the state at a charge of 0 may lie lower.", "Counting from the valence-band top, the study from r²SCAN+rVV10's energies, in the same gap, has (0/−1) at 0.31 eV. That study's energy at a charge of 0 isn't plain r²SCAN's, whose self-interaction tends to spread a carrier. The trapped hole's energy is taken from its orbital, as calculated in the same structure without that carrier.", "At a charge of −1, it has 4 Te at 2.73 Å, where Mg had 4 Te at 2.79 Å. At a charge of +1, it has 4 Te at 2.62 to 2.80 Å, where Mg had 4 Te at 2.79 Å, and lies 0.6 Å off the site, and 2 Te atoms have moved 0.8 Å off their sites, and two Te have formed a bond of 2.86 Å.", "With self-interaction taken out, the study in r²SCAN traps a hole 0.31 eV from the valence-band top, at a charge of 0. Methods can differ by half an eV or more on such a carrier, even on one structure.", "These further numbers aren't settled. A state at a charge of 0 isn't counted, since a carrier is bound less than in r²SCAN with its self-interaction taken out. If it is counted, then by HSE06's own states, at +1, 0 and −1, the metastable (0/−1) lies 0.08 eV above the valence-band top. At a charge of 0 another structure lies 0.08 eV lower, but there a carrier has a wide orbital, which in so small a cell gains too much by exchange with itself.", "No starting structure put a second hole into the first one's distortion, so a state with two may lie lower than any here, which would deepen its level or add one.", "Another form of this crystal is 1 meV per atom lower, so this one may be unstable to a distortion that this supercell can't hold."]}, "run_times": {"this_property": ["Our DFT code, r²SCAN single point, 2 runs (8 atoms): 7 s (45 k-points) and 14 s (144 k-points) on 4 vCPUs (AMD EPYC).", "Our DFT code, r²SCAN single point with band energies, 2 runs (8 atoms, 45 k-points): 6 s (bands at 4 k-points) and 11 s (bands at 48 k-points) on 4 vCPUs (AMD EPYC).", "Our DFT code, HSE06 single point with band energies (8 atoms, 45 k-points, bands at 2 k-points): 65 s on 16 vCPUs (AMD EPYC).", "Our DFT code, r²SCAN single point with band energies (8 atoms, 72 k-points, bands at 4 k-points): 13 s on 4 vCPUs (AMD EPYC).", "Our DFT code, r²SCAN DFPT Γ-point phonons, permittivity and Born charges with their ground state (8 atoms, 54 k-points, further k-points of its own for the field's response): 58 s on 16 vCPUs (AMD EPYC).", "pydefect, finite-size charge corrections, 14 runs: 2 to 3 s each on 4 vCPUs (AMD EPYC), summing to 31 s.", "Its runs, timed or not, include those on the perfect crystal, and the semilocal search for the defect's structures."]}}